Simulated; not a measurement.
{"formula": "SnO", "space_group": "P4/nmm", "property": "point defect", "of": {"defect": "N on O's site"}, "method": {"name": "r²SCAN+rVV10 supercell at one k-point, searched from several starting structures in PBEsol, corrected for its size, and set against HSE06's band edges, with the energies of the states that are stable or nearly so from a larger supercell of 100 atoms", "program": "VASP 6.6.1, with our DFT code for the band edges and the permittivity, and pydefect 0.10.1 for the correction", "known_error": "Twenty-four acceptors' levels were 0.26 eV from measured ones on average, and mostly too deep; formation energies were 0.5 eV off for Schottky and Frenkel pairs, nearly all in halides, and a like calculation of neutral oxygen vacancies was 0.8 eV off; those tests had no larger supercell and no host whose gap r²SCAN closes."}, "notes": ["Charges from +1 to −1 were calculated, in a supercell of 48 atoms whose images lie 9.7 Å apart. There, at one mean-value k-point, away from Γ, VASP relaxed eight defect structures with PBEsol, and then, with r²SCAN+rVV10, the best at each charge that the defect held. A relaxation stops, often at its first step in the second functional, once it is predicted to gain under 4 meV more in the first or 8 meV in the second, and that gain is counted. One that runs out of steps may have up to 50 meV left. The size correction (after Kumagai and Oba) uses a static permittivity of 12 to 22 by axis, from our DFT code's perturbation theory with r²SCAN. That functional gives this crystal next to no gap, so the permittivity is a rough one, from a coarse k-mesh that avoids the points of high symmetry.", "N₂ and O₂ are taken as no richer than at 1000 K and 1 bar, and all else is at 0 K.", "The values leave out spin–orbit coupling."], "caution": "Some of these results are doubtful; see the notes after them.", "values": {"host_band_gap_eV": 0.27, "stable_charges": [0, -1], "transition_levels": [{"charges": "0/-1", "above_valence_band_eV": 0.11, "below_conduction_band_eV": 0.16, "kind": "shallow acceptor"}], "formation_energy_with_fermi_level_at_valence_band_top_eV": {"0": 1.29, "-1": 1.41}, "formation_energy_with_fermi_level_in_mid_gap_eV": 1.27, "growth_for_these_energies": {"favours_the_defect": "most", "chemical_potentials_from_elements_at_0_K_eV": {"N": -1.03, "O": -2.93}, "in_equilibrium_with": ["the phases into which the crystal would decompose, in its place", "N₂ gas at 1000 K and 1 bar", "elemental Sn"]}}, "structure": {"origin_choice": 2, "cell": {"a": 3.794, "c": 4.767}, "sites": [["Sn", "2c", 0.25, 0.25, 0.2403], ["O", "2a", 0.75, 0.25, 0]], "relaxed_in": "r²SCAN+rVV10", "starting_structure": "a measured one from the Crystallography Open Database"}, "ground_state": {"method": "r²SCAN+rVV10", "program": "our DFT code", "energy_above_hull_meV_per_atom": 39, "magnetic_order": "none"}, "notes_on_the_results": {"notes": ["Aligned by the mean electrostatic potential, HSE06's valence-band top lies 0.16 eV below r²SCAN+rVV10's, and its conduction-band bottom 0.09 eV above r²SCAN+rVV10's, whose gap is 0.02 eV with the supercell's settings. Since its bands meet or nearly do, r²SCAN+rVV10's edges needn't be the same states as HSE06's, so whatever rests on them is rough. Unless it is said below, a deep level stays put while those edges move, so its depth changes by that edge's shift.", "With r²SCAN+rVV10, VASP also relaxed the states that are stable or nearly so in a larger supercell, of 100 atoms whose images lie 12.3 Å apart, and corrected them likewise. That changed their energies by −0.03 eV at −1. The results include those changes, while the structures and any other state's energy are the first cell's. Counting from the valence-band top, the first cell alone gave (0/−1) shallow, about 0.11 eV from the valence-band top by a hydrogen-like model.", "The level (0/−1) is shallow: no deeper state of its hole was found by a search that began in PBEsol, and a hydrogen-like model with a calculated band mass of 2.6 free-electron masses binds it by roughly 0.11 eV.", "At a charge of −1, it has 4 Sn at 2.17 Å and 4 O at 2.76 Å, where O had 4 Sn at 2.22 Å and 4 O at 2.68 Å.", "These energies put the crystal 39 meV per atom above its competing phases of other formulas, so it is taken as level with them, which narrows the chemical potentials' range or fixes them.", "With the Fermi level at the valence-band top, the formation energy is 4.49 eV at a charge of +1. By these runs that charge is never stable, and in a larger cell the defect may not keep it.", "With so narrow a gap in r²SCAN the bands are far from parabolic, so the band mass is rough, and so is a shallow level's depth. Only the nearest neighbours are listed, so longer bonds may be left out.", "The remaining notes are on the crystal's structure and ground state.", "Only estimates put some other structures of this formula higher, so one may still be lower. They rest partly on a stored DFT result in our DFT code's r²SCAN+rVV10, and partly on structures that a learned potential relaxed, and DFT didn't.", "The ground state's bands, in r²SCAN+rVV10, touch or overlap only slightly, and that functional can close a real gap."]}, "run_times": {"this_property": ["Our DFT code, r²SCAN single point, 2 runs (4 atoms): 3 s (150 k-points) and 3 s (588 k-points) on 4 vCPUs (AMD EPYC).", "Our DFT code, r²SCAN single point with band energies, 3 runs (4 atoms): from 3 s (320 k-points, bands at 12 k-points) to 4 s (320 k-points, bands at 175 k-points) on 4 vCPUs (AMD EPYC), summing to 10 s.", "Our DFT code, r²SCAN single point with band energies (4 atoms, 320 k-points, bands at 899 k-points): 4 s on 16 vCPUs (AMD EPYC).", "Our DFT code, HSE06 single point with band energies (4 atoms, 216 k-points, bands at 1 k-point): 10 s on 16 vCPUs (AMD EPYC).", "Our DFT code, r²SCAN DFPT permittivity and Born charges with their ground state (4 atoms, 108 k-points): 29 s on 4 vCPUs (AMD EPYC).", "Our DFT code, r²SCAN DFPT Γ-point phonons with their ground state (4 atoms, 108 k-points): 23 s on 4 vCPUs (AMD EPYC).", "pydefect, finite-size charge corrections, 8 runs: 2 s each on 4 vCPUs, summing to 16 s.", "Its runs, timed or not, include those on the perfect crystal, and any on an element, but not those behind its hull of competing phases."]}}